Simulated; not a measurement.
{"material": "Zn₀.₁₂₅Cd₀.₈₇₅S₀.₄₃₇₅Se₀.₅₆₂₅/Ge₀.₈₇₅Sn₀.₁₂₅ on InP(110)", "family": "junctions between semiconductors of different families", "design": {"substrate": "InP", "face": "110", "first": "Zn0.125Cd0.875S0.4375Se0.5625", "second": "Ge0.875Sn0.125"}, "method": "VASP, version 6.6.1. Each layer is strained to the substrate's lattice and relaxed in r²SCAN+rVV10, an alloy as one quasirandom cell of 32 atoms. Its band edges are HSE06's, plus the shift that spin–orbit coupling gives the valence edge at Γ in r²SCAN. An alloy's conduction edge is the centre of its lowest valley, by our own unfolding of the cell's states. A cubic alloy's valence edge comes from the centre of its cell's three top levels, which our own code splits again by the standard three-band formula, with the parent crystals' calculated splitting under that strain and the cell's own strength of spin–orbit coupling. A superlattice of the two, of 24 to 128 atoms and relaxed in r²SCAN, lines them up by the electrostatic potential at its inner atoms. Our own optimiser moves the atoms, and a step whose electrons don't converge is discarded and repeated with another algorithm.", "check_against_measurements": {"summary": "Against 14 measured junctions between families, the barrier for holes missed by 0.38 eV on average and by up to 0.75. Ten have germanium or its tin alloy as one side, six of them from one laboratory, and all ten steps came out too large in size. Only two join a III–V to a II–VI, and both came out about 0.2 eV too small. The other two, with silicon and copper chloride, came out 0.6 eV too small, and silicon-rich layers were left out of these rules after that was seen. Ten were measured on (001), where the offset depends on the interface's make-up, and all were calculated on (110). Barriers for electrons missed by 0.34 on average, their changes were no better than predicting none, and the gaps weren't scored.", "properties": {"barrier for holes": {"bar": "missed, with values 0.38 eV off on average against a bar of 0.34, though its error in a change is 0.17 where predicting no change has 0.49", "least_change_taken_as_resolved": "0.65 eV"}}, "failed": {"barrier for electrons": "an error in a change of 0.34 eV, against a bar of 0.17 and 0.33 for predicting no change"}}, "no_result": "In HSE06 the s-like conduction state of Ge₀.₈₇₅Sn₀.₁₂₅ lies below the top of its valence band, even without spin–orbit coupling, so it has no ordinary band edges.", "run_times": ["r²SCAN+rVV10 relaxation of a strained layer in VASP, 2 runs (32 atoms): 1,643 to 2,106 s each on 16 vCPUs (AMD EPYC, Intel Xeon).", "r²SCAN and HSE06 levels of a strained layer in VASP (32 atoms): 5,863 s on 16 vCPUs (AMD EPYC).", "r²SCAN levels of a strained layer, without and with spin–orbit coupling, in VASP (32 atoms): 1,452 s on 16 vCPUs (AMD EPYC)."]}